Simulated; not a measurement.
{"formula": "HfTiIr2", "space_group": "Cmcm", "property": "Bader charges", "method": {"name": "r²SCAN, with Bader's analysis of the density", "program": "our DFT code", "known_error": "In our tests on over 100 crystals, our DFT code's and VASP's mean charges of an element differed by 0.01 e in the median, and by about 0.3 e at most, in perchlorates, where our DFT code's match a calculation with all the electrons."}, "notes": ["A Bader charge is not an oxidation state: in a salt it's usually smaller, and in an alloy it also counts how the atoms share the space.", "Our own script averages the atoms' charges, and gives any maximum of the density on a bond between two like atoms of a non-metal or metalloid to those atoms.", "Electrons between the atoms, as in an electride, count as an atom's unless the density has a maximum there.", "The values leave out spin–orbit coupling."], "structure": {"cell": {"a": 5.94, "b": 9.691, "c": 4.523}, "sites": [["Hf", "4c", 0, 0.1434, 0.25], ["Ti", "4c", 0, 0.6293, 0.25], ["Ir", "8g", 0.2445, 0.3997, 0.25]], "relaxed_in": "r²SCAN", "starting_structure": "a calculated one from the Alexandria database"}, "values": {"mean_charges_e": {"Hf": 1.76, "Ti": 1.52, "Ir": -1.64}, "mean_basin_volumes_Å3": {"Hf": 12.2, "Ti": 9.4, "Ir": 21.8}}, "ground_state": {"method": "r²SCAN", "program": "our DFT code", "energy_above_hull_meV_per_atom": 87, "magnetic_order": "none"}, "run_times": {"this_property": ["Our DFT code, r²SCAN single point with Bader charges (8 atoms, 756 k-points): 22 s on 4 vCPUs (AMD EPYC)."]}}